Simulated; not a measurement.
{"subject": "Diffusion of one Zn adatom on monolayer 1T-HfS₂", "series": ["Adatoms on monolayer 1T-HfS₂, in which the adatom changes", "Zn adatoms on free-standing monolayers, in which the monolayer changes"], "substrate": "The cell has Hf₁₆S₃₂ and one adatom, in 14.53 × 14.53 Å at 60°, and is 18.4 Å high. The sheet is free-standing, with no atom held, and its unstrained r²SCAN+rVV10 lattice constant is 3.634 Å. The clean slab was relaxed in each semilocal method, also from one random shake, which found nothing lower by over 0.02 eV.", "method": {"r²SCAN+rVV10": "Plane-wave PAW in the DFT code, with a cutoff of 450 eV (the middle of a smooth one), 2 × 2 k-points centred on Γ, Gaussian smearing of 0.01 eV extrapolated to zero, and a dipole correction. Spin is collinear, with a free moment. Each site and saddle is converged to 0.03 eV/Å on DFT's own forces, and each saddle's DFT curvature along its path is negative or nearly zero, unless a doubt says otherwise. Forces had an SCF tolerance of 1e-6 eV an atom, which is looser than the default. Each energy had the default, and the program's search for lower electronic states.", "rev-vdW-DF2": "Converged in the same way at its own lattice constant (-0.1%), with a cutoff of 420 eV. Its points began at r²SCAN+rVV10's, and it had no search of its own for other sites or paths.", "PBEsol": "Converged in the same way at its own lattice constant (-1.0%), with a cutoff of 420 eV. r²SCAN+rVV10's points didn't give its barriers, so it had a search of its own, from those paths.", "HSE06+D3(BJ)": "Single points on r²SCAN+rVV10's structures, at 420 eV, with the search for lower electronic states. D3 has its published weights, under which its coefficients can jump along a path, so the barriers are HSE06's without it. Only each route's highest saddle was repeated.", "search": "The learned potential PET-MAD-S v1.6.0 and then PET-OMat-S v1.0.0, corrected to this case's 18 r²SCAN+rVV10 points, proposed the structures. From 8 unlike places it found 2 sites and traced 2 paths between sites. Exchange with the surface's atoms isn't covered. Every energy here is DFT's, but which sites a saddle joins, and the stability of each point in other directions, rest on that corrected potential.", "left_out": "The energies have no zero-point or thermal part, and no spin–orbit coupling. The cell is neutral, and the surface has no defects but those named."}, "known_errors": ["Against 87 measured barriers on flat faces, mostly of metals, r²SCAN+rVV10's median error is 26% (0.08 eV), more often too high than too low, which misses our mark of 20%. Between cases that share an adatom or a substrate and differ by over 0.1 eV, it has the right order in 169 of 186 pairs, with a mean error of 47% of the mean difference. The measurements have errors too, and those of different laboratories sometimes differ severalfold. Only 9 of them aren't on metals (Ge(001), Si(001), TiO2(110), graphene), and there the median error is 31% (0.09 eV), or 26% in PBEsol.", "Against 26 measured adsorption energies of metal atoms, nearly all on metals, r²SCAN+rVV10's median error is 26% (0.53 eV; always guessing the measured median gives 15%), and it binds too strongly in 21. That misses our mark of 10%.", "A harder search from other starts, begun on another potential, was made for 10 random cases of this sort. It changed 1 of 8 barriers by over 0.03 eV (+0.03 eV), and 1 more had a value in only one of the searches. Rearranged structures are only met by chance, and it met one over 0.1 eV below the usual search's lowest in none of those cases. In one its lowest site was 0.4 eV (15%) higher.", "In 5 random cases on sheets, a wider cell changed barriers by a mean of 0.01 eV (2% of their mean size) and at most 0.02 eV, and adsorption energies by a mean of 0.03 eV (1% of their mean size) and at most 0.08 eV. In 1 case the larger cell gave no barrier."], "meanings": "An adsorption energy is from the clean slab and the free atom, and is negative where the atom binds. A barrier for hopping is the highest saddle on the lowest route that was found from the adatom's lowest site to a copy of it, less that site's energy. A structure counts as rearranged, and not as a site, if an atom of the slab has left its place, or if the adatom lies over 2 Å below where it would touch the slab from above (by covalent radii).", "energies_eV": {"barrier for hopping, in the easiest direction": {"r²SCAN+rVV10": 0.041, "rev-vdW-DF2": 0.029, "PBEsol": 0.124}, "adsorption energy": {"r²SCAN+rVV10": -0.182, "rev-vdW-DF2": -0.165, "PBEsol": -0.233, "HSE06+D3(BJ)": -0.377}}, "not_found": ["HSE06 has no barrier for hopping in the easiest direction, as it puts the saddle's structure 0.005 eV below the site's."], "agreement_between_methods": ["The barrier for hopping spans 0.095 eV among these 3 methods, or 147% of their mean size.", "The adsorption energy spans 0.212 eV among these 4 methods, or 89% of their mean size.", "They agree on the sign of each energy that more than one of them gives."], "rates_per_second": {"about": "At 25, 100, 250 and 400 °C, for crossing one copy of that saddle from the site that its barrier counts from, by transition-state theory with no tunnelling or recrossing. The prefactors haven't been checked against measurements, and an error of 0.1 eV in a barrier changes a rate 49-fold at 25 °C and 5.6-fold at 400 °C.", "hopping, in the easiest direction": {"prefactor": "6.2e12, 7.8e12, 1.1e13, 1.4e13 (assumed to be kT/h, so these rates may be tenfold off or more)", "note": "The barrier is under 3 kT from 25 °C in r²SCAN+rVV10 and rev-vdW-DF2, and from 250 °C in PBEsol. The motion is then no longer by separate hops, and the rate is only a scale.", "r²SCAN+rVV10": "1.3e12, 2.2e12, 4.4e12, 6.9e12", "rev-vdW-DF2": "2.0e12, 3.2e12, 5.7e12, 8.5e12", "PBEsol": "5.0e10, 1.6e11, 7.0e11, 1.7e12", "fastest_over_slowest": "40, 19, 8.2, 5.1"}}, "routes_in_r²SCAN+rVV10": {"barrier for hopping, in the easiest direction": "Routes of this height span the whole plane. On the corrected potential one of them has 1 move, of 3.6 Å, and advances by (-1.8, 3.1) Å."}, "sites_and_saddles_in_r²SCAN+rVV10": {"lowest site": {"place": "the site above a chalcogen of the lower plane", "nearest_neighbours_A": "1 S at 3.29, 2 S at 3.30", "height_over_the_clean_slab's_outermost_atom_A": 2.55, "most_displaced_atom_of_the_slab": "Hf, by 0.03 Å", "adatom's_Bader_charge_e": 0.1, "adatom's_Hirshfeld_moment_muB": 0.0, "highest_filled_and_lowest_empty_level_at_the_sampled_k_points_from_the_vacuum_eV": {"r²SCAN+rVV10": [-5.92, -5.09], "HSE06+D3(BJ)": [-5.99, -4.89]}, "atoms_around_the_adatom_A": "Zn 0.00 0.00 0.00; S 1.79 -1.04 -2.56; S -0.01 2.08 -2.56; S -1.81 -1.04 -2.56; Hf 1.81 1.05 -4.01; Hf -0.01 -2.10 -4.01; Hf -1.83 1.05 -4.01"}, "saddle of the hop": {"energy_over_the_lowest_site_eV": 0.041, "place": "the site above Hf", "nearest_neighbours_A": "1 S at 3.54, 1 S at 3.58, 1 S at 3.67, 1 Hf at 4.39", "height_over_the_clean_slab's_outermost_atom_A": 2.91, "most_displaced_atom_of_the_slab": "Hf, by 0.04 Å", "adatom's_Bader_charge_e": 0.05, "adatom's_Hirshfeld_moment_muB": 0.0, "highest_filled_and_lowest_empty_level_at_the_sampled_k_points_from_the_vacuum_eV": {"r²SCAN+rVV10": [-6.03, -5.11], "HSE06+D3(BJ)": [-6.11, -4.91]}, "adatom's_rough_share_of_the_motion_along_the_path": 0.98, "atoms_around_the_adatom_A": "Zn 0.00 0.00 0.00; S 1.67 1.08 -2.93; S -0.13 -2.06 -2.92; S -1.94 1.07 -2.92; Hf -0.13 0.03 -4.39; S 3.50 -2.06 -2.91"}}, "in_the_other_searches": {"PBEsol": {"lowest site": {"place": "the site above a chalcogen of the lower plane", "nearest_neighbours_A": "2 S at 2.62, 1 S at 2.63, 3 Hf at 3.85", "size_of_the_adatom's_moment_muB": 0.0}, "saddle of the easiest hop": {"place": "0.2 Å from the site above Hf", "nearest_neighbours_A": "1 S at 3.16, 1 S at 3.32, 1 S at 3.34, 1 Hf at 4.08", "size_of_the_adatom's_moment_muB": 0.0}}}, "clean_surface": {"band_edges_on_a_Γ_centred_3x3_mesh_from_the_vacuum_eV": {"r²SCAN+rVV10": [-6.71, -5.08], "HSE06+D3(BJ)": [-7.02, -4.89]}, "the_same_at_the_k_points_of_the_adatom's_runs,_which_can_miss_the_edges": {"r²SCAN+rVV10": [-6.71, -5.08], "HSE06+D3(BJ)": [-7.02, -4.89]}}, "free_atom": {"moment_muB": {"r²SCAN+rVV10": 0.0, "rev-vdW-DF2": 0.0, "PBEsol": 0.0, "HSE06+D3(BJ)": 0.0}}, "run_times": ["r²SCAN+rVV10 scan of a sheet's lattice constant in the DFT code (3 atoms): 15 s on 8 vCPUs (AMD EPYC).", "r²SCAN+rVV10 relaxation of a clean slab (48 atoms): 100 s on 16 vCPUs (AMD EPYC).", "search for sites and paths on the learned potential PET-MAD-S v1.6.0 (49 atoms): 91 s on 8 vCPUs (AMD EPYC).", "r²SCAN+rVV10 single points that steer the search in the DFT code, 8 runs (49 atoms): 9 to 17 s each on one H100.", "search for sites and paths on the learned potential PET-OMat-S v1.0.0, corrected to the DFT points so far, 5 runs (49 atoms): 55 to 167 s each on 8 vCPUs (AMD EPYC, Intel Xeon).", "r²SCAN+rVV10 points that settle a minimum, and its search for lower states, in the DFT code, 2 runs (49 atoms): 28 to 48 s each on one H100.", "r²SCAN+rVV10 points that settle a saddle, and its search for lower states, in the DFT code (49 atoms): 28 s on one H100.", "r²SCAN+rVV10 single point of a clean slab, with the search for lower states, in the DFT code (48 atoms): 96 s on 16 vCPUs (AMD EPYC).", "r²SCAN+rVV10 states of a free atom in the DFT code (1 atoms): 23 s on 8 vCPUs (AMD EPYC).", "r²SCAN+rVV10 single point of a clean slab, for its band edges, in the DFT code (48 atoms): 9 s on one H200.", "r²SCAN+rVV10 single points for the adatom's vibrations in the DFT code, 2 runs (49 atoms): 16 to 20 s each on one H100.", "rev-vdW-DF2 scan of a sheet's lattice constant in the DFT code (3 atoms): 22 s on 8 vCPUs (AMD EPYC).", "rev-vdW-DF2 relaxation of a clean slab, 2 runs (48 atoms): 21 to 74 s each on 16 vCPUs (AMD EPYC).", "rev-vdW-DF2 single point of a clean slab, with the search for lower states, in the DFT code (48 atoms): 48 s on 16 vCPUs (AMD EPYC).", "rev-vdW-DF2 states of a free atom in the DFT code (1 atoms): 14 s on 8 vCPUs (AMD EPYC).", "rev-vdW-DF2 points that settle a minimum, and its search for lower states, in the DFT code, 2 runs (49 atoms): 22 to 45 s each on one H100.", "rev-vdW-DF2 points that settle a saddle, and its search for lower states, in the DFT code (49 atoms): 27 s on one H100.", "PBEsol scan of a sheet's lattice constant in the DFT code (3 atoms): 12 s on 8 vCPUs (AMD EPYC).", "PBEsol relaxation of a clean slab, 2 runs (48 atoms): 11 to 49 s each on 16 vCPUs (AMD EPYC).", "PBEsol single point of a clean slab, with the search for lower states, in the DFT code (48 atoms): 43 s on 16 vCPUs (AMD EPYC).", "PBEsol states of a free atom in the DFT code (1 atoms): 11 s on 8 vCPUs (AMD EPYC).", "PBEsol points that settle a minimum, and its search for lower states, in the DFT code (49 atoms): 58 s on one H100.", "PBEsol points that settle a saddle, and its search for lower states, in the DFT code (49 atoms): 33 s on one H100.", "PBEsol single points that steer the search in the DFT code, 4 runs (49 atoms): 10 to 12 s each on one H100.", "HSE06+D3(BJ) single point of a clean slab, with the search for lower states, in the DFT code (48 atoms): 32 s on one H200.", "HSE06+D3(BJ) states of a free atom in the DFT code (1 atoms): 31 s on 8 vCPUs (AMD EPYC 9755).", "HSE06+D3(BJ) single point of a clean slab, for its band edges, in the DFT code (48 atoms): 13 s on one H200.", "HSE06+D3(BJ) single points, with the search for lower states, in the DFT code (49 atoms): 45 s on one H100."]}